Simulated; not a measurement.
{"formula": "Fe3O2F4", "space_group": "P1", "property": "orbital make-up of the electronic states", "method": {"name": "r²SCAN+U (U = 2.5 eV on Fe), with Löwdin's projections of the states", "program": "our DFT code", "known_error": "In our tests on eleven compounds of Cr to Ni, VASP's U, which acts on other orbitals than our DFT code's, gave the d states 1 to 9 points more of the valence edge, in one made the lowest empty state another band's, and moved the d states' centre up by up to 0.4 eV and the anion's p down by up to 0.6 in the five where those were compared, while another choice of orbitals often changes a share by 10 to 60% of itself."}, "notes": ["Our DFT code projects the states on free atoms' orbitals, made orthogonal by Löwdin's method, and our own script averages over energy, so counts and shares are approximate.", "A shell's centre is the mean energy of the middle 80% of its filled states, over all its element's atoms, and its marks are the means around their 10% and 90% points. Its count includes its share of the bonds, so a formally empty shell has one too.", "What a shell has below the lowest energy that is counted, as in the 2s bands of N, O and F, is left out, so its count can be short.", "Energies are from the valence-band top, and states are counted down to −12 eV. A shell may have gaps between its marks, so its centre is a mean and needn't be a level. Weight in a distant band can pull a mark far out, and the centre too.", "The U lowers the filled states of the shell that it acts on and raises the empty ones, so these figures depend on its size.", "The shares of the highest filled and the lowest empty state are means over any states that are degenerate with them. Those within 0.3 eV can differ, since a flatter band nearby can outweigh that state.", "The rest of the states lies in shells that aren't named, such as most elements' outer s, or in no orbital, as between the atoms. Most metals' empty p shells aren't projected on, so their neighbours' counts and shares take in part of that weight.", "The remaining notes are on the crystal's structure and ground state.", "In our tests on five chlorides and bromides, the gap in r²SCAN with a U was up to 1.5 eV too narrow. We have tested no fluoride, whose gap may be several eV too narrow.", "r²SCAN+U can choose the wrong magnetic order, or give one to a crystal that really has none."], "caution": "The crystal's structure or ground state is in some doubt; see the notes after the results.", "structure": {"cell": {"a": 5.638, "b": 5.626, "c": 7.243, "alpha": 72.81, "beta": 72.43, "gamma": 73.74}, "sites": [["Fe", "1a", 0, 0, 0], ["Fe", "1a", 0.0183, 0.0233, 0.4965], ["Fe", "1a", 0.341, 0.3387, 0.6592], ["Fe", "1a", 0.3784, 0.3148, 0.1621], ["Fe", "1a", 0.6582, 0.6559, 0.8054], ["Fe", "1a", 0.6929, 0.7106, 0.3315], ["O", "1a", 0.2404, 0.2366, 0.4588], ["O", "1a", 0.4398, 0.436, 0.8647], ["O", "1a", 0.641, 0.0308, 0.1618], ["O", "1a", 0.7904, 0.7865, 0.5284], ["F", "1a", 0.047, 0.6166, 0.1655], ["F", "1a", 0.1157, 0.1008, 0.1957], ["F", "1a", 0.3227, 0.7222, 0.4798], ["F", "1a", 0.3793, 0.959, 0.8396], ["F", "1a", 0.5843, 0.5753, 0.1263], ["F", "1a", 0.7239, 0.3244, 0.4756], ["F", "1a", 0.909, 0.9007, 0.7909], ["F", "1a", 0.9615, 0.3799, 0.8373]], "relaxed_in": "r²SCAN+U (U = 2.5 eV on Fe)", "starting_structure": "a calculated one from the Materials Project"}, "values": {"filled_shells": {"Fe 3d": {"electrons_per_atom": 5.8, "centre_eV": -5.81, "lower_mark_eV": -8.6, "upper_mark_eV": -1.7}, "O 2p": {"electrons_per_atom": 5.2, "centre_eV": -3.54, "lower_mark_eV": -6.9, "upper_mark_eV": -1.8}, "F 2p": {"electrons_per_atom": 5.7, "centre_eV": -5.95, "lower_mark_eV": -8.0, "upper_mark_eV": -4.0}}, "shares_within_0.3_eV_of_the_valence_band_top_percent": {"Fe 3d": 94, "F 2p": 4, "O 2p": 2, "the rest": 1}, "shares_within_0.3_eV_of_the_conduction_band_bottom_percent": {"Fe 3d": 92, "O 2p": 4, "F 2p": 3, "the rest": 1}, "shares_of_the_highest_filled_state_percent": {"Fe 3d": 94, "F 2p": 4, "O 2p": 2, "the rest": 1}, "shares_of_the_lowest_empty_state_percent": {"Fe 3d": 93, "O 2p": 4, "F 2p": 3, "the rest": 1}, "other_spins_edge_below_the_valence_band_top_eV": 1.11, "other_spins_edge_above_the_conduction_band_bottom_eV": 0.36, "top_and_bottom_have_opposite_spins": true}, "ground_state": {"method": "r²SCAN+U", "program": "our DFT code", "energy_above_hull_meV_per_atom": 54, "magnetic_order": "ferrimagnetic"}, "notes_on_the_results": {"notes": ["The remaining notes are on the crystal's structure and ground state.", "Another structure of this formula, one from the Materials Project in space group C2, lies 18 meV per atom below the crystal.", "The electrons with a U may settle in several states, and this is the lowest that a search found in this cell."]}, "run_times": {"this_property": ["Our DFT code, r²SCAN+U single point with density of states (18 atoms, 180 k-points, 1,089-point k-mesh for the density of states, spin-polarised): 12 min on 16 vCPUs (Intel Xeon)."]}}